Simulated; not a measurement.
{"formula": "Ca2VO3", "space_group": "Immm", "property": "magnetic ordering temperature, exchange couplings and magnons", "method": {"name": "r²SCAN linear response, with a classical Monte Carlo", "program": "The DFT code and UppASD 6.0.2", "known_error": "On insulators it came within a fifth of the measured ordering temperature for 10 of 16 in our first test, but within a quarter for only 3 of 11 in a second, where it gave 0.5 to 5 times the measured one."}, "notes": ["The spins are turned slightly, with all the electrons free to relax, and the energy is mapped on E = −Σ J e·e over pairs of unit vectors, so a positive J favours parallel spins.", "The magnons are from linear spin-wave theory without anisotropy.", "The response is on a k-mesh of 125 points, with 132 empty bands and a smearing of 0.05 eV.", "The response leaves out the U with which the crystal was relaxed.", "The Curie–Weiss temperature is much rougher than an ordering temperature, and can have the wrong sign where couplings compete.", "A coupling's neighbours are the number of such pairs that an atom of its first site has, on average.", "With the same couplings, quantum spins S would have mean-field and Curie–Weiss temperatures (S + 1)/S times as large as these classical ones.", "The remaining notes are on the crystal's structure and ground state.", "In our tests on oxides, the gap in r²SCAN with a U missed measured ones by 0.5 eV on average, and was about as often too wide as too narrow.", "r²SCAN+U can choose the wrong magnetic order, or give one to a crystal that really has none."], "caution": "Some of these results are doubtful; see the notes after them.", "values": {"neel_temperature_K": 154, "mean_field_temperature_K": 372, "curie_weiss_temperature_K": -390, "model_keeps_the_order": true, "magnon_bandwidth_meV": 69, "fastest_magnon_speed_km_per_s": 28, "slowest_magnon_speed_km_per_s": 1.4, "mean_spins_with_what_they_induce_μB": {"V": 2.87}, "chief_couplings": [{"pair": "V–V", "distance_Å": 3.27, "neighbours": 2, "spins": "opposed", "J_meV": -32.5}, {"pair": "V–V", "distance_Å": 4.64, "neighbours": 2, "spins": "opposed", "J_meV": -15.3}, {"pair": "V–V", "distance_Å": 5.65, "neighbours": 8, "spins": "half opposed", "J_meV": -0.6}]}, "structure": {"cell": {"a": 3.27, "b": 4.639, "c": 9.769}, "sites": [["Ca", "4i", 0, 0, 0.3341], ["V", "2a", 0, 0, 0], ["O", "2d", 0.5, 0, 0.5], ["O", "4j", 0.5, 0, 0.1542]], "relaxed_in": "r²SCAN+U (U = 1 eV on V)", "starting_structure": "a calculated one from the Alexandria database"}, "ground_state": {"method": "r²SCAN+U", "program": "dft", "energy_above_hull_meV_per_atom": 42, "magnetic_order": "antiferromagnetic"}, "notes_on_the_results": {"notes": ["In this calculation it is an insulator.", "All of one atom's couplings add up to: V +96.2 meV. In such a sum each counts as positive where it favours this order. The model fades them out between 7 and 14 Å, and each sum is of the faded ones, though the chief couplings are given whole. In the model, parallel spins lie 98 meV per spin above this order, with the structure held.", "This order isn't quite stable in the model, but cooling it in UppASD finds nothing that is lower by a thousandth of its energy.", "In one direction its order has next to no stiffness, since its layers or chains are hardly coupled or since couplings cancel, and a lone layer or chain of such spins never quite orders. So the Monte Carlo's figure is only an estimate: the temperature at which the order spreads across the finite sample that was simulated, or across one of its layers. Whether and where the real crystal orders would depend on its anisotropy and on quantum fluctuations, which are left out.", "The remaining notes are on the crystal's structure and ground state.", "The lowest calculated mixture of competing phases rests on the fitted energy of V, with which that metal's compounds are usually off by 0.1 eV for each of its atoms, and seldom by over 0.3. Alloys and other metal-rich compounds of V are left out in r²SCAN+U, and one of them might lower the mixture."]}, "run_times": {"this_property": ["r²SCAN single point (12 atoms, 96 k-points, spin-polarised, light settings): 10 s on 4 vCPUs (AMD EPYC).", "r²SCAN single point with exchange couplings (12 atoms, 5×5×5 k-mesh, spin-polarised): 76 s on 16 vCPUs (AMD EPYC).", "UppASD, classical Heisenberg Monte Carlo temperature scan with the model's ground state and spin waves (2 spins and 160 couplings per cell, supercells of some thousands of spins): 76 s on 16 vCPUs (AMD EPYC).", "Together these used 41 vCPU-minutes."]}}